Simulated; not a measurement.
{"formula": "Sc2O3", "space_group": "C2/m", "property": "lattice thermal conductivity", "of": {"temperature_K": 600}, "method": {"name": "the phonons' Boltzmann equation with three-phonon, four-phonon and isotope scattering, and wave-like tunnelling between branches, on forces from r²SCAN", "program": "The DFT code, phono3py 4.13 and FourPhonon 1.3, with our own scripts for the force constants", "known_error": "In our test of r²SCAN near 300 K on 7 crystals with such strongly damped phonons, it was typically a factor of 1.4 from the measured value, and mostly too low."}, "notes": ["The conductivity is a mean over directions, for the perfect lattice as it is at 0 K, whether or not that survives to this temperature.", "The force constants were fitted to the forces in 92 randomly displaced supercells, with Born charges found by perturbation theory with r²SCAN.", "The strongest bonds set the cubic forces' share, which says little of a loosely held atom.", "The carriers' medians are weighted by the heat that each mode carries, and that of the free path needn't be the product of the other two. These medians follow whichever modes still carry the heat, so more scattering can raise them.", "Branches are counted from the lowest at each wavevector.", "The phonons' mesh has 450 wavevectors, and a listed mode's share of the heat is that of all its equivalent wavevectors together. The modes nearest Γ also stand for the longer waves that the mesh misses, so their shares, and those of the lowest frequencies, depend on the mesh. The four-phonon rates are sampled at random, so the lifetime and share of a mode that is scattered mostly that way can be far off.", "Tunnelling between branches is in the conductivity, and is left out of the shares of the heat and of the medians. Tunnelling isn't calculated again for any figure in grains, with one isotope or without four-phonon scattering.", "The grains' walls are taken to scatter every phonon.", "Wavevectors q are in the reciprocal axes of the conventional cell.", "The remaining notes are on the crystal's structure and ground state.", "The gap in r²SCAN is typically 20 to 30% too narrow, by our tests."], "caution": "Some of these results are doubtful; see the notes after them.", "values": {"conductivity_W_per_m_K": 3.5, "conductivity_by_axis_W_per_m_K": {"a": 3.1, "b": 4.2, "c": 3.1}, "isotopically_pure_conductivity_W_per_m_K": 3.5, "conductivity_in_100_nm_grains_W_per_m_K": 3.1, "lattice_thermal_diffusivity_mm2_per_s": 1.0, "isochoric_heat_capacity_MJ_per_m3_K": 3.47, "heat_carriers": {"median_free_path_nm": 4.9, "median_speed_km_per_s": 4.2, "median_lifetime_ps": 1.1, "percent_of_heat_capacity_that_carries_half_the_heat": 0.94}, "frequency_below_which_heat_is_carried_cm-1": {"50%": 102, "90%": 375}, "percent_of_heat_by_frequency_cm-1": {"0 to 100": 50, "100 to 200": 21, "200 to 300": 15, "300 to 400": 6, "400 to 500": 3, "500 to 600": 3, "over 600": 2}, "percent_of_heat_by_branch": {"1": 14, "2": 26, "3": 17, "4": 4, "5": 2, "6": 2, "7 to 45": 35}, "modes_that_carry_the_most_heat": [{"branch": 2, "at": "q = (1/3, 0, 0)", "equivalent_wavevectors": 2, "frequency_cm-1": 47, "speed_km_per_s": 5.4, "lifetime_ps": 20, "percent_of_heat": 5.6}, {"branch": 2, "at": "q = (0, 1/15, 0)", "equivalent_wavevectors": 2, "frequency_cm-1": 38, "speed_km_per_s": 5.4, "lifetime_ps": 24, "percent_of_heat": 5.0}, {"branch": 3, "at": "q = (0, 0, 1/5)", "equivalent_wavevectors": 2, "frequency_cm-1": 81, "speed_km_per_s": 9.3, "lifetime_ps": 4.3, "percent_of_heat": 3.5}, {"branch": 3, "at": "q = (0, 1/15, 0)", "equivalent_wavevectors": 2, "frequency_cm-1": 62, "speed_km_per_s": 8.8, "lifetime_ps": 5.4, "percent_of_heat": 3.1}, {"branch": 3, "at": "q = (0, 1/15, 1/5)", "equivalent_wavevectors": 4, "frequency_cm-1": 91, "speed_km_per_s": 8.3, "lifetime_ps": 2.0, "percent_of_heat": 2.0}, {"branch": 2, "at": "q = (0, 1/15, 1/5)", "equivalent_wavevectors": 4, "frequency_cm-1": 60, "speed_km_per_s": 5.5, "lifetime_ps": 4.3, "percent_of_heat": 2.0}, {"branch": 1, "at": "q = (0, 1/15, 1/5)", "equivalent_wavevectors": 4, "frequency_cm-1": 51, "speed_km_per_s": 5.0, "lifetime_ps": 5.0, "percent_of_heat": 1.9}, {"branch": 3, "at": "q = (1/3, 1/15, 0)", "equivalent_wavevectors": 4, "frequency_cm-1": 98, "speed_km_per_s": 8.5, "lifetime_ps": 1.5, "percent_of_heat": 1.6}], "heat_capacity_weighted_anharmonic_linewidth_percent_of_frequency": 6.3, "cubic_forces_at_classical_thermal_displacements_percent_of_harmonic": 19, "four_phonon_percent_of_heat_carrying_phonons_scattering": 17, "tunnelling_percent_of_conductivity": 33}, "structure": {"cell": {"a": 13.244, "b": 3.192, "c": 7.995, "beta": 100.61}, "sites": [["Sc", "4i", 0.1358, 0, 0.4867], ["Sc", "4i", 0.1917, 0, 0.1365], ["Sc", "4i", 0.4689, 0, 0.184], ["O", "2a", 0, 0, 0], ["O", "4i", 0.033, 0, 0.6586], ["O", "4i", 0.2907, 0, 0.3785], ["O", "4i", 0.3263, 0, 0.0349], ["O", "4i", 0.3741, 0, 0.7206]], "relaxed_in": "r²SCAN", "starting_structure": "a calculated one from the Open Quantum Materials Database"}, "ground_state": {"method": "r²SCAN", "program": "dft", "energy_above_hull_meV_per_atom": 66, "magnetic_order": "none"}, "notes_on_the_results": {"notes": ["The conductivity would be 16% higher without four-phonon scattering, and unchanged in the relaxation-time approximation.", "Our own correction for the longest sound waves, which phono3py's mesh samples poorly, gives 10% of the conductivity.", "At 600 K its phonons are strongly damped. Heat then also shifts their frequencies, which is left out, and can change the value by a third or more.", "A separate calculation of its harmonic spectrum, by frozen waves, found no imaginary mode at its own wavevectors.", "The remaining notes are on the crystal's structure and ground state.", "The crystal lies 66 meV per atom above another structure of this formula, a measured one (COD 4501808) in space group Ia-3."]}, "run_times": {"this_property": ["Drawing of randomly displaced supercells: 2 s on 4 vCPUs (AMD EPYC).", "r²SCAN single point, 42 runs: from 9 s (60 atoms, 2×2×2 k-mesh) to 28 s (75 atoms, 8 k-points) on 16 vCPUs, summing to 9.4 min.", "r²SCAN single point, 54 runs: from 13 s (45 atoms, 2×2×2 k-mesh) to 46 s (75 atoms, 4 k-points) on 4 vCPUs, summing to 21 min.", "r²SCAN DFPT permittivity and Born charges with their ground state (15 atoms, 60 k-points, 60-point k-mesh for the density and further k-points of its own for the field's response): 8 s on 16 vCPUs (AMD EPYC).", "phono3py and FourPhonon, phonon Boltzmann transport with three-phonon scattering and randomly sampled four-phonon processes, after a fit of force constants to given forces (15 atoms, 450 three-phonon q-points): 4.0 min on 16 vCPUs (AMD EPYC).", "Together these used 5.0 vCPU-hours."]}}